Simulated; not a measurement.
{"material": "amorphous SiO₂/largely crystalline HfO₂ with an oxide layer of Bi, at 10.9×10¹⁴ cations/cm²", "family": "thinner and thicker dipole layers between amorphous silica and largely crystalline hafnia", "design": {"dopant": "Bi", "codopant": null, "share": 50, "cations": 12}, "added_cations_1e14_per_cm2": {"Bi": 10.88}, "method": "Learned potentials made this structure. NEP89 quenched the two films, and PET-MAD relaxed them, and then, with every mass set to 25 u, melted the middle of the stack at 5000 K, held it at 3200 K for 4.5 ps, cooled it to 1400 K in 9 ps and then to 100 K, and relaxed it. r²SCAN at 500 eV (PAW, Γ point, dipole correction) then relaxed it for up to 12 steps, towards 0.12 eV/Å. Atoms tagged 0 stayed where the potentials put them, and those tagged 2 moved as one body. The undoped stacks' and crystalline oxides' values were calculated beforehand in the DFT code, with the same PAW files. A threshold shift is the vacuum step of a blank, which is the same stack with a layer of HfO₂, less this stack's. The blank's layer has as many cations as this one. What HSE06 adds to the blank is taken from a blank with eight. No cell was tested for whether bonds still join the silica to the hafnia.", "check_against_measurements": "At this dose the method failed its check. With La, Al and Y, mean shifts from the blank were 0.37 V off, where predicting no shift gives 0.29, though the three came out in the measured order. From the stack with no layer, which wasn't the check's zero, they were 0.20 V off. The measured values were interpolated or scaled from other doses, and the other elements and quantities are unchecked at this one. No measured shift was compared for Bi.", "limits": "There is no silicon channel, gate metal or fixed charge, and the layer was put at the interface by hand. The potentials have no explicit long-range electrostatics. PET-MAD's energies favour large dipoles more than r²SCAN's do, so it probably exaggerates differences between layers. The slab's free faces can set its gap. The melt's height is fixed by an assumed volume for each oxide, which the added thickness mostly repeats.", "note": "This is one small glass. Its step scatters from glass to glass by 0.6 to 1.2 V, depending on the layer, so only the mean of many is a prediction. A state's shares are as the DFT code divides it among the atoms, and another division would give other shares.", "zero_of_the_shifts": "The blank only adds HfO₂ to HfO₂, which should shift nothing, yet its vacuum step lies 0.41 ± 0.05 V from that of the stack with no layer, for an unknown cause. So the zero of these shifts is unsure by about that much, and those from the blank were mostly more negative than the measured ones.", "threshold_shift_of_all_cells_V": {"mean": -0.987, "standard_error": 0.062, "cells": 127, "mean_from_the_stack_with_no_layer": -0.577}, "r2SCAN": {"vacuum_step_hafnia_less_silica_eV": -0.899, "slab_gap_eV": 3.379, "highest_filled_state_shares": {"O": 0.78, "Si": 0.02, "Hf": 0.02, "Bi": 0.18}, "lowest_empty_state_shares": {"O": 0.45, "Si": 0.01, "Hf": 0.05, "Bi": 0.5}, "threshold_shift_V": -0.905, "largest_force_left_eV_per_angstrom": 0.071, "dopants": {"Bi": {"effective_coordination_number": 3.46, "oxygen_bond_angstrom": 2.175, "share_of_its_oxygens_on_Si": 0.36, "share_of_its_oxygens_on_Hf": 0.58}}, "Si_O_Si_bridges": 41, "oxygens_on_one_Si": 14, "O_O_bonds": 0}, "structure_from_the_learned_potentials": {"cell_angstrom": [10.5, 10.5, 31.0], "elements": "O O Si O O O O Si O O O Si O O O Si O Si Si O O O O O O O Si O Si Si O O O Si O O Si O Si O Si O O O O Si O O Si O Si O O O O Si O O Si O O Si Si O O Si Si O Si Si O O O O Hf O O O O O O O O O Hf Hf O Hf Hf O O Hf O Hf O O O Hf O Hf Hf O O O O O O Hf Hf O O O Hf Hf O O Hf O Hf O O Hf O O O Hf O O O O Hf Hf O Hf O O O Hf O O O O Hf Hf Bi O O O O Bi Bi O O O Bi Bi O Bi Bi O O Bi Bi Bi Bi O O O O O O O O Bi", "tags": "100010011000011001001011001001101010111110011001111100111000010011110011221211122212221211122112112121212221221112121211222212211112221121112121111111111111111111111111111111", "positions_angstrom": [[6.46, 8.967, 9.835], [10.329, 9.98, 5.381], [3.38, 1.358, 6.084], [6.757, 5.049, 8.278], [0.8, 9.464, 9.856], [6.169, 8.656, 5.581], [4.841, 9.188, 7.763], [3.692, 8.712, 11.788], [4.633, 4.754, 12.976], [3.032, 5.545, 5.156], [8.821, 7.913, 5.457], [7.364, 7.682, 6.124], [7.902, 3.769, 6.309], [8.562, 7.266, 10.163], [3.099, 2.066, 10.24], [0.332, 0.782, 6.199], [10.494, 8.426, 7.489], [4.192, 2.053, 9.075], [10.331, 9.633, 8.578], [9.469, 2.91, 8.305], [8.93, 4.678, 10.317], [4.723, 3.605, 8.905], [5.635, 5.309, 10.641], [5.267, 0.833, 9.387], [10.488, 4.592, 6.601], [1.016, 7.548, 5.19], [8.765, 3.159, 9.778], [3.54, 8.05, 5.818], [9.413, 3.357, 6.744], [4.352, 5.577, 11.657], [0.326, 6.041, 11.268], [0.295, 0.471, 7.803], [1.304, 3.512, 11.513], [10.304, 8.426, 5.859], [4.333, 7.203, 11.929], [1.853, 0.997, 5.764], [0.923, 9.814, 11.44], [1.158, 2.64, 18.19], [2.262, 2.181, 11.615], [3.453, 1.202, 15.674], [1.398, 4.928, 10.703], [9.912, 2.078, 5.877], [6.963, 6.157, 5.821], [7.168, 1.498, 17.542], [1.032, 4.719, 9.131], [3.625, 4.202, 5.922], [1.872, 6.428, 7.321], [2.098, 8.859, 12.069], [7.834, 8.342, 9.2], [3.914, 9.228, 10.252], [6.074, 4.262, 9.497], [7.112, 3.046, 9.839], [3.558, 1.579, 7.691], [3.666, 2.724, 5.232], [3.164, 2.147, 12.926], [5.101, 9.712, 9.272], [4.653, 9.496, 12.835], [4.324, 0.111, 5.617], [2.386, 6.914, 5.838], [5.187, 4.408, 6.289], [7.48, 7.823, 7.724], [4.446, 4.889, 17.085], [4.714, 9.126, 6.162], [2.556, 3.998, 7.145], [2.934, 4.403, 16.67], [9.178, 6.055, 11.129], [3.936, 0.226, 16.836], [2.941, 5.385, 10.856], [6.7, 4.818, 6.666], [1.29, 4.928, 7.557], [8.45, 6.21, 12.558], [8.793, 9.659, 9.089], [6.41, 5.752, 25.78], [1.16, 8.506, 24.019], [2.441, 2.05, 19.626], [1.151, 5.778, 23.828], [6.081, 0.264, 19.776], [7.858, 8.645, 20.088], [1.942, 8.444, 19.449], [4.663, 8.508, 24.008], [4.662, 0.533, 23.823], [6.41, 0.502, 25.775], [4.071, 1.645, 21.171], [2.907, 5.754, 25.774], [9.912, 9.626, 24.317], [8.158, 1.789, 25.412], [2.935, 4.391, 22.229], [8.158, 7.038, 25.41], [0.435, 1.51, 21.968], [3.923, 3.433, 19.517], [4.755, 5.689, 20.704], [4.66, 1.791, 25.406], [4.658, 3.257, 24.017], [4.715, 10.255, 21.427], [6.411, 4.294, 22.25], [9.909, 8.191, 25.844], [6.338, 2.162, 14.603], [8.21, 10.352, 21.15], [6.407, 8.193, 25.831], [3.418, 6.966, 19.767], [4.659, 7.043, 25.401], [10.427, 7.051, 21.027], [6.407, 2.943, 25.841], [6.672, 3.009, 20.117], [1.155, 3.254, 24.016], [9.906, 5.749, 25.78], [8.165, 8.503, 24.019], [1.274, 8.69, 21.296], [9.905, 4.373, 24.31], [9.906, 2.941, 25.837], [4.708, 8.378, 20.502], [1.34, 0.488, 20.534], [8.212, 3.986, 21.167], [2.906, 4.374, 24.31], [10.01, 9.846, 22.051], [2.913, 8.192, 25.831], [7.659, 0.969, 15.396], [9.913, 0.5, 25.788], [5.578, 2.143, 18.739], [9.048, 1.852, 21.363], [2.907, 2.942, 25.837], [2.912, 9.625, 24.306], [8.165, 0.527, 23.832], [4.66, 5.778, 23.824], [1.267, 3.023, 21.001], [1.158, 1.789, 25.408], [2.914, 0.501, 25.773], [3.052, 9.352, 16.947], [7.386, 10.002, 14.019], [6.501, 9.823, 22.202], [4.635, 3.731, 21.409], [6.409, 4.374, 24.311], [8.156, 3.25, 24.017], [1.156, 7.04, 25.408], [5.507, 10.258, 16.825], [8.781, 6.152, 15.73], [8.157, 5.777, 23.828], [1.162, 5.283, 21.522], [5.276, 5.559, 15.842], [2.901, 9.619, 22.189], [1.155, 0.531, 23.828], [0.167, 7.853, 17.061], [6.416, 9.626, 24.306], [7.123, 9.717, 18.23], [7.421, 5.378, 14.385], [9.334, 4.454, 19.535], [1.308, 0.866, 11.726], [8.321, 9.72, 16.562], [9.399, 2.063, 10.757], [1.048, 9.648, 17.593], [9.407, 8.22, 15.36], [9.437, 1.923, 16.239], [9.924, 4.414, 22.23], [1.852, 5.44, 19.539], [4.341, 2.968, 14.499], [9.006, 6.809, 19.408], [0.564, 10.101, 15.442], [9.13, 2.194, 18.374], [6.064, 6.93, 21.794], [6.572, 7.359, 14.473], [8.846, 0.195, 19.21], [5.15, 7.705, 16.233], [8.458, 0.651, 11.985], [1.121, 4.722, 17.69], [0.535, 1.54, 14.82], [4.164, 6.24, 18.005], [7.632, 5.94, 20.721], [5.371, 3.611, 17.405], [6.59, 7.862, 17.73], [3.749, 1.022, 18.317], [9.967, 9.651, 12.137], [2.386, 6.997, 21.586], [9.118, 1.459, 13.821], [6.567, 8.549, 12.747]]}, "structure_after_r2SCAN": {"cell_angstrom": [10.5, 10.5, 31.0], "elements": "O O Si O O O O Si O O O Si O O O Si O Si Si O O O O O O O Si O Si Si O O O Si O O Si O Si O Si O O O O Si O O Si O Si O O O O Si O O Si O O Si Si O O Si Si O Si Si O O O O Hf O O O O O O O O O Hf Hf O Hf Hf O O Hf O Hf O O O Hf O Hf Hf O O O O O O Hf Hf O O O Hf Hf O O Hf O Hf O O Hf O O O Hf O O O O Hf Hf O Hf O O O Hf O O O O Hf Hf Bi O O O O Bi Bi O O O Bi Bi O Bi Bi O O Bi Bi Bi Bi O O O O O O O O Bi", "tags": "100010011000011001001011001001101010111110011001111100111000010011110011221211122212221211122112112121212221221112121211222212211112221121112121111111111111111111111111111111", "positions_angstrom": [[6.449, 8.997, 9.817], [10.329, 9.98, 5.381], [3.38, 1.358, 6.084], [6.757, 5.049, 8.278], [0.794, 9.451, 9.851], [6.169, 8.656, 5.581], [4.841, 9.188, 7.763], [3.661, 8.73, 11.768], [4.544, 4.747, 12.892], [3.032, 5.545, 5.156], [8.821, 7.913, 5.457], [7.364, 7.682, 6.124], [7.902, 3.769, 6.309], [8.548, 7.321, 10.173], [3.037, 2.082, 10.183], [0.332, 0.782, 6.199], [10.494, 8.426, 7.489], [4.178, 2.062, 9.071], [10.331, 9.633, 8.578], [9.469, 2.91, 8.305], [8.916, 4.75, 10.241], [4.723, 3.605, 8.905], [5.614, 5.346, 10.609], [5.254, 0.849, 9.399], [10.488, 4.592, 6.601], [1.016, 7.548, 5.19], [8.77, 3.211, 9.767], [3.54, 8.05, 5.818], [9.413, 3.357, 6.744], [4.307, 5.602, 11.592], [0.311, 6.073, 11.25], [0.295, 0.471, 7.803], [1.299, 3.554, 11.51], [10.304, 8.426, 5.859], [4.283, 7.217, 11.901], [1.853, 0.997, 5.764], [0.892, 9.832, 11.43], [1.013, 2.811, 17.931], [2.223, 2.198, 11.566], [3.261, 1.275, 15.566], [1.374, 4.957, 10.68], [9.912, 2.078, 5.877], [6.963, 6.157, 5.821], [7.02, 1.633, 17.326], [0.997, 4.717, 9.118], [3.625, 4.202, 5.922], [1.872, 6.428, 7.321], [2.074, 8.896, 12.068], [7.822, 8.372, 9.188], [3.888, 9.241, 10.232], [6.068, 4.273, 9.497], [7.117, 3.072, 9.864], [3.558, 1.579, 7.691], [3.666, 2.724, 5.232], [3.162, 2.128, 12.843], [5.08, 9.728, 9.265], [4.643, 9.498, 12.802], [4.324, 0.111, 5.617], [2.386, 6.914, 5.838], [5.187, 4.408, 6.289], [7.48, 7.823, 7.724], [4.276, 5.04, 16.875], [4.714, 9.126, 6.162], [2.556, 3.998, 7.145], [2.764, 4.598, 16.421], [9.163, 6.091, 11.11], [3.76, 0.295, 16.719], [2.914, 5.428, 10.765], [6.7, 4.818, 6.666], [1.29, 4.928, 7.557], [8.433, 6.198, 12.538], [8.786, 9.686, 9.067], [6.22, 5.927, 25.53], [0.97, 8.681, 23.769], [2.26, 2.222, 19.393], [0.961, 5.954, 23.578], [5.966, 0.439, 19.586], [7.675, 8.793, 19.903], [1.758, 8.63, 19.262], [4.474, 8.683, 23.757], [4.472, 0.708, 23.572], [6.22, 0.677, 25.525], [3.919, 1.828, 20.928], [2.717, 5.929, 25.524], [9.722, 9.801, 24.067], [7.968, 1.964, 25.162], [2.735, 4.546, 21.977], [7.969, 7.213, 25.159], [0.238, 1.716, 21.732], [3.739, 3.591, 19.272], [4.557, 5.866, 20.464], [4.47, 1.966, 25.156], [4.468, 3.432, 23.767], [4.526, 10.427, 21.18], [6.224, 4.479, 21.999], [9.72, 8.366, 25.594], [6.244, 2.236, 14.429], [8.012, 10.516, 20.938], [6.218, 8.368, 25.581], [3.223, 7.144, 19.531], [4.469, 7.218, 25.151], [10.231, 7.205, 20.786], [6.217, 3.118, 25.591], [6.513, 3.181, 19.857], [0.966, 3.429, 23.766], [9.717, 5.924, 25.53], [7.976, 8.678, 23.769], [1.076, 8.842, 21.107], [9.715, 4.548, 24.059], [9.716, 3.116, 25.587], [4.537, 8.551, 20.245], [1.148, 0.682, 20.331], [8.025, 4.154, 20.92], [2.716, 4.549, 24.059], [9.816, 10.012, 21.827], [2.723, 8.368, 25.58], [7.586, 1.071, 15.211], [9.723, 0.676, 25.538], [5.413, 2.283, 18.528], [8.857, 2.019, 21.087], [2.717, 3.117, 25.586], [2.723, 9.801, 24.055], [7.975, 0.702, 23.581], [4.471, 5.953, 23.574], [1.07, 3.206, 20.739], [0.968, 1.965, 25.158], [2.724, 0.677, 25.523], [2.888, 9.416, 16.816], [7.326, 10.087, 13.838], [6.297, 9.988, 21.971], [4.442, 3.92, 21.173], [6.22, 4.55, 24.061], [7.966, 3.425, 23.767], [0.966, 7.215, 25.158], [5.334, 10.349, 16.708], [8.709, 6.186, 15.7], [7.967, 5.952, 23.577], [0.959, 5.439, 21.244], [5.154, 5.699, 15.657], [2.722, 9.779, 21.944], [0.965, 0.706, 23.577], [0.032, 7.954, 16.916], [6.226, 9.801, 24.056], [6.971, 9.839, 18.05], [7.345, 5.419, 14.363], [9.2, 4.644, 19.326], [1.251, 0.896, 11.688], [8.183, 9.829, 16.384], [9.427, 2.161, 10.769], [0.88, 9.765, 17.431], [9.27, 8.275, 15.224], [9.33, 2.066, 16.062], [9.74, 4.553, 21.99], [1.662, 5.625, 19.268], [4.251, 3.021, 14.415], [8.82, 6.953, 19.15], [0.419, 10.189, 15.267], [8.984, 2.311, 18.181], [5.898, 7.104, 21.524], [6.602, 7.449, 14.418], [8.711, 0.308, 18.99], [5.042, 7.837, 16.047], [8.429, 0.678, 11.849], [0.93, 4.885, 17.42], [0.459, 1.629, 14.67], [4.015, 6.399, 17.784], [7.42, 6.084, 20.431], [5.172, 3.727, 17.165], [6.475, 7.968, 17.548], [3.58, 1.097, 18.187], [9.929, 9.665, 12.103], [2.198, 7.146, 21.348], [9.039, 1.552, 13.661], [6.552, 8.563, 12.649]]}, "run_times": ["melt and quench of 2 cells with the learned potential PET-MAD, 64 runs (174 atoms): 2,103 to 5,799 s each on 4 vCPUs (AMD EPYC, Intel Xeon).", "r²SCAN relaxation, 127 runs (174 atoms): 125 to 728 s each on 16 vCPUs (AMD EPYC, Intel Xeon).", "HSE06 single point, 4 runs (174 atoms): 515 to 901 s each on 16 vCPUs (AMD EPYC)."]}